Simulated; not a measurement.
{"formula": "TiGe2", "space_group": "Fddd", "property": "pair of antisites", "of": {"defect": "Ge and Ti on each other's sites", "charge": 0}, "method": {"name": "r²SCAN supercell, relaxed in a fixed cell", "program": "dft", "known_error": "It wasn't checked against measurement; in seven tests a larger cell changed it by up to 0.34 eV, and may change it by more where the two atoms aren't neighbours or leave their sites."}, "notes": ["Two nearby atoms of unlike elements, from among Ge and Ti, were exchanged in a supercell of 48 atoms that repeats every 10.0 Å, and all atoms were relaxed in the fixed cell.", "The remaining notes are on the crystal's structure and ground state.", "A real form can lie above another if it is made at high pressure or temperature. DFT can also misrank two forms, as r²SCAN puts rutile above anatase, and hcp Co above bcc."], "caution": "The crystal's structure or ground state is in some doubt; see the notes after the results.", "structure": {"origin_choice": 2, "cell": {"a": 5.031, "b": 8.618, "c": 8.755}, "sites": [["Ti", "8a", 0.125, 0.125, 0.125], ["Ge", "16f", 0.125, 0.4572, 0.125]], "relaxed_in": "r²SCAN", "starting_structure": "a calculated one from the Materials Project"}, "values": {"energy_to_exchange_two_nearby_atoms_eV": 3.47}, "ground_state": {"method": "r²SCAN", "program": "dft", "energy_above_hull_meV_per_atom": 48, "magnetic_order": "none"}, "notes_on_the_results": {"notes": ["The cheapest pair is Ge–Ti (2.62 Å), whose exchange takes 3.47 eV.", "The mean distance to the atoms that were nearest to each site goes from 2.78 to 2.87 Å with Ti on Ge's site (4 Ti and 6 Ge, which end at 2.54 to 3.22 Å) and from 2.78 to 2.87 Å with Ge on Ti's site (1 Ti and 9 Ge, which end at 2.51 to 3.47 Å). The distances that shorten by 0.4 Å or more, to under 3.6 Å, are 1 Ge–Ti from 3.32 to 2.76 Å and 1 Ge–Ti from 3.32 to 2.91 Å. One Ti atom moves by 0.6 Å.", "The final run's finer k-points lowered the swap's energy by 0.19 eV, which is included. A learned potential (PET-OMat) gave DFT its first guesses, and found no other low minimum by pushing the atoms around this pair, leaving aside any in which it goes back. Also relaxed: Ge–Ti (2.86 Å), 0.11 eV higher; Ge–Ti (2.90 Å), 0.49 eV higher. Part of that comparison is only on the relaxation's coarser k-points.", "The remaining notes are on the crystal's structure and ground state.", "Another structure of this formula, one built by analogy with a form of HfGe₂, in space group Cmcm, lies 10 meV per atom below the crystal."]}, "run_times": {"this_property": ["The learned potential PET-OMat, relaxations of a supercell with an antisite pair (48 atoms, 3 defect positions): 28 s on 16 vCPUs (AMD EPYC).", "r²SCAN relaxation in a fixed cell, 4 runs (48 atoms, 3×3×3 k-mesh): from 52 s (5 steps) to 84 s (6 steps) on 16 vCPUs (AMD EPYC), summing to 4.8 min.", "r²SCAN single point, 8 runs (48 atoms): from 67 s (3×3×3 k-mesh, spin-polarised) to 3.2 min (6×6×6 k-mesh) on 16 vCPUs (AMD EPYC), summing to 15 min.", "r²SCAN single point, 2 runs (6 atoms): 8 s (6×6×6 k-mesh) and 22 s (12×12×12 k-mesh) on 4 vCPUs (AMD EPYC).", "Together these used 5.4 vCPU-hours.", "Its runs, timed or not, include those on the perfect crystal."]}}